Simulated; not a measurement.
{"formula": "Mo2Ni5Pt2", "space_group": "C2/m", "property": "electric field gradients and quadrupole couplings", "method": {"name": "r²SCAN", "program": "our DFT code", "known_error": "These runs use's own PAW data, which differ from the ground state's."}, "notes": ["The gradients are for atoms at rest. Vzz is the tensor's principal value of largest size. A coupling is the size of eQVzz/h, for the isotope's tabulated quadrupole moment Q (Stone, IAEA, INDC(NDS)-0833, 2021). A site's number counts its element's sites in the structure's order.", "Spin–orbit coupling is left out, which can move the gradients at and beside Pt. In our tests it moved some heavy elements' by next to nothing, and Bi's in Bi₂Se₃ by over half.", "We haven't compared a gradient at Pt with measurement, so the known error doesn't cover it."], "caution": "Some of these results are doubtful; see the notes after them.", "structure": {"cell": {"a": 11.074, "b": 3.718, "c": 5.849, "beta": 108.95}, "sites": [["Mo", "4i", 0.4362, 0, 0.6791], ["Ni", "2a", 0, 0, 0], ["Ni", "4i", 0.2173, 0, 0.3305], ["Ni", "4i", 0.3375, 0, 0.9922], ["Pt", "4i", 0.1149, 0, 0.6755]], "relaxed_in": "r²SCAN", "starting_structure": "a calculated one from the Alexandria database"}, "values": {"sites": {"Mo": {"Vzz_1e21_V_per_m2": 1.82, "asymmetry": 0.86, "isotope": "95Mo", "quadrupole_coupling_size_MHz": 0.966, "highest_NQR_line_MHz": 0.262}, "Ni1": {"Vzz_1e21_V_per_m2": -3.0, "asymmetry": 0.35, "isotope": "61Ni", "quadrupole_coupling_size_MHz": 11.8, "highest_NQR_line_MHz": 6.0}, "Ni2": {"Vzz_1e21_V_per_m2": -1.75, "asymmetry": 0.44, "isotope": "61Ni", "quadrupole_coupling_size_MHz": 6.85, "highest_NQR_line_MHz": 3.54}, "Ni3": {"Vzz_1e21_V_per_m2": 3.84, "asymmetry": 0.1, "isotope": "61Ni", "quadrupole_coupling_size_MHz": 15.0, "highest_NQR_line_MHz": 7.53}, "Pt": {"Vzz_1e21_V_per_m2": 9.03, "asymmetry": 0.24, "Vzz_axis": "along b"}}}, "ground_state": {"method": "r²SCAN", "program": "our DFT code", "energy_above_hull_meV_per_atom": 95, "magnetic_order": "none"}, "notes_on_the_results": {"notes": ["By Löwdin's projections in our DFT code, Pt's d orbitals hold 8.91 electrons, and dxy + dx²−y² − (dxz + dyz)/2 − dz² is +0.07, with z along the axis of Vzz. These counts move charge from anions to cations, so they compare only between sites with like neighbours, and to about 0.03 electron. A positive imbalance makes Vzz more positive, but uneven p orbitals, which aren't counted, often outweigh it.", "The gradient at Pt is what is left of large parts that cancel.", "The gradient at Ni1, Ni2 and Ni3 is less sure than the known error says. In our repeats of gradients over 0.3 × 10²¹ V/m² that passed our other checks, our DFT code's and VASP's sizes differed by over a quarter at 17 of 48 sites of Ni, against 4% of the sites of most other elements.", "At Mo, Ni1, Ni2 and Ni3, a coarser mesh of k-points may change the gradient by up to a quarter, or by 0.04 × 10²¹ V/m² where it is small.", "Where the asymmetry is near 1, Vzz's sign and axis say little."]}, "run_times": {"this_property": ["Our DFT code, r²SCAN single point with electric field gradients (9 atoms, 4,200 k-points): 60 s on 16 vCPUs (Intel Xeon).", "Our DFT code, r²SCAN single point with electric field gradients on a coarser k-mesh as a check (9 atoms, 1,620 k-points): 2.4 min on 4 vCPUs (Intel Xeon).", "Our DFT code, r²SCAN single point (9 atoms, 784 k-points): 28 s on 16 vCPUs (Intel Xeon).", "Together these used 33 vCPU-minutes."]}}